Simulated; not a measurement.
{"formula": "CaYPd4Al2", "space_group": "P-6m2", "property": "pair of antisites", "of": {"defect": "Ca and Y on each other's sites", "charge": 0}, "method": {"name": "r²SCAN supercell, relaxed in a fixed cell", "program": "dft", "known_error": "It wasn't checked against measurement; in our tests larger cells changed it by up to 0.52 eV, and may change it by more where the two atoms aren't neighbours or leave their sites."}, "notes": ["Two nearby atoms of unlike elements, from among Al, Ca, Pd and Y, were exchanged in a supercell of 56 atoms that repeats every 10.3 Å, and all atoms were relaxed in the fixed cell.", "An element's sites are numbered in the order in which the structure lists them."], "structure": {"cell": {"a": 4.332, "c": 9.39}, "sites": [["Ca", "1a", 0, 0, 0], ["Y", "1d", "1/3", "2/3", 0.5], ["Pd", "2g", 0, 0, 0.3296], ["Pd", "2h", "1/3", "2/3", 0.1854], ["Al", "2i", "2/3", "1/3", 0.254]], "relaxed_in": "r²SCAN", "starting_structure": "a calculated one from the Open Quantum Materials Database"}, "values": {"energy_to_exchange_two_nearby_atoms_eV": 0.05}, "ground_state": {"method": "r²SCAN", "program": "dft", "energy_above_hull_meV_per_atom": 31, "magnetic_order": "none"}, "notes_on_the_results": {"notes": ["The cheapest pair that stays exchanged is Ca–Y (5.32 Å), whose exchange takes 0.05 eV.", "The mean distance to the atoms that were nearest to each site goes from 3.06 to 3.01 Å with Y on Ca's site (8 Pd) and from 2.97 to 3.00 Å with Ca on Y's site (8 Pd).", "A learned potential (PET-OMat) gave DFT its first guesses, and found no other low minimum by pushing the atoms around this pair, leaving aside any in which it goes back. Also relaxed: Ca–Pd2 (5.30 Å), 3.86 eV higher; Pd1–Y (5.25 Å), 4.42 eV higher. Part of that comparison is only on the relaxation's coarser k-points. Ca–Pd2 (3.05 Å) and Pd1–Y (2.97 Å) don't count, since on relaxing one of the two atoms goes back to its own site. Further pairs were relaxed only with that potential, which puts Al–Pd1 (2.60 Å), Al–Pd2 (2.58 Å), Al–Ca (3.46 Å) and 3 more higher, though it can misrank them."]}, "run_times": {"this_property": ["The learned potential PET-OMat, relaxations of a supercell with an antisite pair, 2 runs (56 atoms): 34 s (9 defect positions) and 44 s (2 defect positions) on 16 vCPUs (AMD EPYC).", "r²SCAN relaxation in a fixed cell, 7 runs (56 atoms, 3×3×3 k-mesh): from 57 s (3 steps) to 8.5 min (16 steps) on 16 vCPUs, summing to 24 min.", "r²SCAN single point, 13 runs: from 35 s (8 atoms, 1,050 k-points) to 17 min (56 atoms, 150 k-points) on 16 vCPUs, summing to 61 min.", "r²SCAN single point (8 atoms, 189 k-points): 41 s on 4 vCPUs (Intel Xeon).", "Together these used 23 vCPU-hours.", "Its runs, timed or not, include those on the perfect crystal."]}}